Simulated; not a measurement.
{"formula": "CdTe", "space_group": "F-43m", "property": "a dopant's or impurity's charge states, levels and formation energy", "of": {"defect": "interstitial As"}, "series": ["Guests between the atoms in CdTe (F-43m)", "As between the atoms in different crystals"], "results": {"r²SCAN+rVV10": {"method": {"name": "r²SCAN+rVV10 supercell at one k-point, searched from several starting structures in PBEsol, corrected for its size, and set against HSE06's band edges, with the energies of the states that are stable or nearly so from a larger supercell of 128 atoms at four k-points", "program": "VASP 6.6.1 for the supercells and the alignment of the band edges, and our DFT code for the host's permittivities, gap in HSE06 and competing phases, with our own scripts for the search, the relaxations and the size correction", "known_error": "As it's run here, against 10 measured levels of interstitials (all in Si or Ge), this method was 0.08 eV off on average, or 7% of the gap (18% at worst), where guessing mid-gap is 27% off. Any that it didn't find in the gap (2) count as at its edge. That passed our mark. The tests of the method as it's run here weren't blind: the calculation, and our rules for which values count, were refined after results on those cases had been seen, though nothing was fitted to them. Formation energies were checked only for 8 interstitial 3d metals in Si, and were 0.43 eV (16%) from measured ones on average, and mostly too low.", "formation_energies": "They are VASP's, all lowered by 0.06 eV, which is our DFT code's difference from it on single points at a charge of +1, each with its own elements. That is because VASP's PAW files here are lighter."}, "values": {"host_band_gap_in_HSE06_eV": 1.57, "stable_charges": [3, 1, 0, -1], "further_charges_may_be_stable": true, "transition_levels": [{"charges": "+3/+1", "above_valence_band_eV": 0.14, "below_conduction_band_eV": 1.44}, {"charges": "+1/0", "above_valence_band_eV": 1.0, "below_conduction_band_eV": 0.58}, {"charges": "0/-1", "above_valence_band_eV": 1.22, "below_conduction_band_eV": 0.35}], "formation_energy_with_fermi_level_at_valence_band_top_eV": {"+3": 1.25, "+2": 1.4, "+1": 1.53, "0": 2.52, "-1": 3.75}, "formation_energy_with_fermi_level_in_mid_gap_eV": 2.32, "growth_for_these_energies": {"favours_the_defect": "most", "chemical_potentials_from_elements_at_0_K_eV": {"As": 0.0}, "in_equilibrium_with": ["elemental As"]}, "unpaired_electrons": {"+3": 0, "+1": 0, "0": 1, "-1": 0}, "capture_of_a_carrier": {"check_of_the_relaxation_energy": {"method": "r²SCAN+rVV10 in VASP, on its own structures, corrected for each cell's size", "in_the_first_supercell_at_one_k_point_eV": 0.68, "in_128_atoms_with_four_k_points_eV": 0.81, "doubt": "With the atoms held in the first supercell, that method's carrier may be mixed with its band, so that value isn't settled."}, "charge_before": 0, "captures": "hole", "zero_phonon_line_eV": 1.0, "relaxation_energy_eV": null, "mean_phonon_energy_meV": null, "huang_rhys_factor": null, "classical_barrier_to_nonradiative_capture_eV": null, "emission_peak_if_radiative_eV": null, "emission_width_at_300_K_eV": null}}, "bader_charges": {"method": "Bader's partition of r²SCAN+rVV10's density in our DFT code, on VASP's structures and spins, in units of e. They are usually much smaller than formal charges.", "by_the_cell's_charge": {"+3": {"guest": 0.25, "nearest_neighbours": [{"element": "Te", "count": 4, "mean_charge": -0.43, "in_the_perfect_crystal": -0.61}]}, "+1": {"guest": -0.14, "nearest_neighbours": [{"element": "Cd", "count": 1, "mean_charge": 0.55, "in_the_perfect_crystal": 0.61}, {"element": "Te", "count": 2, "mean_charge": -0.4, "in_the_perfect_crystal": -0.61}]}, "0": {"guest": -0.39, "nearest_neighbours": [{"element": "Cd", "count": 3, "mean_charge": 0.61, "in_the_perfect_crystal": 0.61}, {"element": "Te", "count": 1, "mean_charge": -0.33, "in_the_perfect_crystal": -0.61}]}, "−1": {"guest": -0.53, "nearest_neighbours": [{"element": "Cd", "count": 3, "mean_charge": 0.61, "in_the_perfect_crystal": 0.61}, {"element": "Te", "count": 1, "mean_charge": -0.52, "in_the_perfect_crystal": -0.61}]}}}, "second_code": {"method": "Our DFT code repeated the stable states in r²SCAN+rVV10 as single points on VASP's structures and spins, with its own PAW files and its own energies of the elements. It then searched each for a lower electronic state, with the spin free and the atoms held. The structures, the band edges, any change in a larger supercell and any hydrogen-like estimate are taken from the first calculation, so those aren't checked.", "levels_above_valence_band": {"(+3/+1)": {"VASP_eV": 0.14, "dft_eV": 0.15, "difference_as_percent_of_the_gap": 0.6}, "(+1/0)": {"VASP_eV": 1.0, "dft_eV": 1.02, "difference_as_percent_of_the_gap": 1.2}, "(0/−1)": {"VASP_eV": 1.22, "dft_eV": 1.22, "difference_as_percent_of_the_gap": -0.1}}, "formation_energy_from_the_elements_in_mid_gap": {"VASP_eV": 2.37, "dft_eV": 2.32, "difference_as_percent": -2.4}, "search_by_charge": {"+3": "It found no state more than 0.05 eV lower.", "+1": "It found no state more than 0.05 eV lower.", "0": "It found no state more than 0.05 eV lower.", "−1": "It found no state more than 0.05 eV lower."}}, "g0w0": {"method": "Our DFT code ran G₀W₀ from r²SCAN, without spin–orbit coupling, on the host's own cell, with a k-mesh of 4×4×4, and on the defect's closed shells, with the supercell's 54 sites and one k-point. A closed shell's quasiparticle gives the level with the atoms held, and our own code corrects that for the cell's size, taking its charge as a point. VASP's energy of the relaxation that follows is added where an electron leaves, and subtracted where one arrives. A level that takes several electrons at once is the mean of its steps. These levels weren't converged in the cell's size or checked against measurements, and a d or f level can depend strongly on the functional from which G₀W₀ starts.", "host's_gap_eV": 1.75, "levels": {"(+3/+1)": {"r²SCAN+rVV10's_level_as_percent_of_HSE06's_gap": 9, "G₀W₀'s_level_above_its_valence_band_eV": 0.29, "as_percent_of_its_gap": 17, "steps": [{"from_charge": 3, "to_charge": 2, "G₀W₀'s_level_with_the_atoms_held_eV": 0.88, "r²SCAN+rVV10's_relaxation_energy_eV": 0.73, "change_in_a_larger_supercell_eV": 0.17}, {"from_charge": 1, "to_charge": 2, "G₀W₀'s_level_with_the_atoms_held_eV": -0.03, "r²SCAN+rVV10's_relaxation_energy_eV": 0.41, "doubt": "Relaxed from its copy nearest the initial structure, the final state lies 0.24 eV higher in this supercell, so the relaxation energy is unsure by at least that difference.", "change_in_a_larger_supercell_eV": -0.12}]}, "(+1/0)": {"r²SCAN+rVV10's_level_as_percent_of_HSE06's_gap": 63, "G₀W₀'s_level_above_its_valence_band_eV": 1.23, "as_percent_of_its_gap": 70, "steps": [{"from_charge": 1, "to_charge": 0, "G₀W₀'s_level_with_the_atoms_held_eV": 2.1, "r²SCAN+rVV10's_relaxation_energy_eV": 1.02, "doubt": "Relaxed from its copy nearest the initial structure, the final state lies 0.24 eV higher in this supercell, so the relaxation energy is unsure by at least that difference.", "change_in_a_larger_supercell_eV": 0.16}]}, "(0/−1)": {"r²SCAN+rVV10's_level_as_percent_of_HSE06's_gap": 77, "G₀W₀'s_level_above_its_valence_band_eV": 1.4, "as_percent_of_its_gap": 80, "steps": [{"from_charge": -1, "to_charge": 0, "G₀W₀'s_level_with_the_atoms_held_eV": 1.1, "r²SCAN+rVV10's_relaxation_energy_eV": 0.3, "change_in_a_larger_supercell_eV": -0.01}]}}}}, "HSE06": {"method": {"name": "HSE06 supercell at one k-point, with the atoms relaxed from where r²SCAN+rVV10 left them after a search in PBEsol, and corrected for its size, with r²SCAN+rVV10's changes of energy in a larger supercell of 128 atoms at four k-points", "program": "Our DFT code, after the semilocal runs in VASP 6.6.1, with our own scripts for the search, the relaxations and the size correction", "known_error": "As it's run here, against 9 measured levels of interstitials (all in Si or Ge), this method was 0.13 eV off on average, or 12% of the gap (28% at worst), where guessing mid-gap is 26% off. Any that it didn't find in the gap (2) count as at its edge. That missed our pass mark, since it lacked over a fifth of the levels. It gave no value for 1 more. The tests of the method as it's run here weren't blind: the calculation, and our rules for which values count, were refined after results on those cases had been seen, though nothing was fitted to them."}, "values": {"host_band_gap_eV": 1.57, "stable_charges": [3, 1, 0, -1], "further_charges_may_be_stable": true, "transition_levels": [{"charges": "+3/+1", "above_valence_band_eV": 0.15, "below_conduction_band_eV": 1.42}, {"charges": "+1/0", "above_valence_band_eV": 1.05, "below_conduction_band_eV": 0.53}, {"charges": "0/-1", "above_valence_band_eV": 1.23, "below_conduction_band_eV": 0.34}], "capture_of_a_carrier": {"check_of_the_relaxation_energy": {"method": "r²SCAN+rVV10 in VASP, on its own structures, corrected for each cell's size", "in_the_first_supercell_at_one_k_point_eV": 0.68, "in_128_atoms_with_four_k_points_eV": 0.81, "doubt": "With the atoms held in the first supercell, that method's carrier may be mixed with its band, so that value isn't settled."}, "charge_before": 0, "captures": "hole", "zero_phonon_line_eV": 1.05, "relaxation_energy_eV": 0.76, "mean_phonon_energy_meV": null, "huang_rhys_factor": null, "classical_barrier_to_nonradiative_capture_eV": null, "emission_peak_if_radiative_eV": null, "emission_width_at_300_K_eV": null}}}, "DD-RSH-CAM": {"method": {"name": "DD-RSH-CAM supercell at one k-point, with the atoms relaxed from where r²SCAN+rVV10 left them after a search in PBEsol, and corrected for its size, with r²SCAN+rVV10's changes of energy in a larger supercell of 128 atoms at four k-points", "program": "Our DFT code, after the semilocal runs in VASP 6.6.1, with our own scripts for the search, the relaxations and the size correction", "known_error": "As it's run here, against 9 measured levels of interstitials (all in Si or Ge), this method was 0.23 eV off on average, or 20% of the gap (54% at worst), and mostly too high, where guessing mid-gap is 26% off. Any that it didn't find in the gap (2) count as at its edge. That missed our pass mark, since it lacked over a fifth of the levels. It gave no value for 1 more. The tests of the method as it's run here weren't blind: the calculation, and our rules for which values count, were refined after results on those cases had been seen, though nothing was fitted to them."}, "values": {"host_band_gap_eV": 1.96, "stable_charges": [3, 1, 0, -1], "further_charges_may_be_stable": true, "transition_levels": [{"charges": "+3/+1", "above_valence_band_eV": 0.32, "below_conduction_band_eV": 1.65}, {"charges": "+1/0", "above_valence_band_eV": 1.24, "below_conduction_band_eV": 0.73}, {"charges": "0/-1", "above_valence_band_eV": 1.4, "below_conduction_band_eV": 0.56}], "capture_of_a_carrier": {"check_of_the_relaxation_energy": {"method": "r²SCAN+rVV10 in VASP, on its own structures, corrected for each cell's size", "in_the_first_supercell_at_one_k_point_eV": 0.68, "in_128_atoms_with_four_k_points_eV": 0.81, "doubt": "With the atoms held in the first supercell, that method's carrier may be mixed with its band, so that value isn't settled."}, "charge_before": 0, "captures": "hole", "zero_phonon_line_eV": 1.24, "relaxation_energy_eV": 0.82, "mean_phonon_energy_meV": null, "huang_rhys_factor": null, "classical_barrier_to_nonradiative_capture_eV": null, "emission_peak_if_radiative_eV": null, "emission_width_at_300_K_eV": null}}}}, "agreement": "The functionals r²SCAN+rVV10, HSE06 and DD-RSH-CAM agree that this defect can turn positive (a donor level) or negative (an acceptor level), and that it is stable at a charge of +3, +1, 0 and −1. A level counts here however deep it is, and needn't dope the crystal. Further charges may be stable in each. Of the levels that can be compared, (+3/+1) differs most: r²SCAN+rVV10, HSE06 and DD-RSH-CAM put it 9%, 10% and 16% of the way up their gaps, and differ by 7% of the gap. These results aren't independent: the hybrids start from r²SCAN+rVV10's structures and spins, or from each other's, and try no other charge, and r²SCAN+rVV10 takes HSE06's band edges.", "formation_energy_from_the_elements_in_mid_gap": {"about": "The guest comes from its element at 0 K, and any atom that it replaces returns to its own, so no compound limits their chemical potentials. The Fermi level is in the middle of HSE06's gap, and each method has its own lowest charge there. The elements have r²SCAN's structures and magnetic orders in each method, but for weak moments and moves worth under 0.05 eV, and any change that r²SCAN found in a larger supercell is added in each. Unless it's noted otherwise, the r²SCAN and rev-vdW-DF2 values are VASP's, shifted by our DFT code's difference from it on single points in r²SCAN. The HSE06 value comes from the same code and supercells as its levels, with no dispersion forces. The rev-vdW-DF2 value comes from single points in VASP on r²SCAN's structures and spins, at each charge within 0.5 eV of the lowest in r²SCAN. HSE06's and rev-vdW-DF2's formation energies haven't been checked against measurements.", "r²SCAN+rVV10": {"program": "VASP, shifted towards our DFT code", "charge": 1, "energy_eV": 2.32}, "HSE06": {"program": "our DFT code", "charge": 1, "energy_eV": 2.5, "by_charge_with_fermi_level_at_valence_band_top_eV": {"+3": 1.41, "+1": 1.72, "0": 2.76, "−1": 3.99}}, "rev-vdW-DF2": {"program": "VASP, shifted towards our DFT code", "charge": 1, "energy_eV": 2.17}, "agreement": {"on_the_sign": "they agree", "spread_eV": 0.33, "spread_as_percent_of_the_mean_size": 14}}, "explaining_quantities": {"about": "These are for the first supercell, and the charges that came out stable, except those whose energy is only an estimate. Each functional relaxes from the last one's structure, and stops once it's predicted to gain under 8 meV more (16 in r²SCAN, after its first step), so distances may be a few hundredths of an Å off its own minimum, or still the last one's. One k-point can split bonds that should be equal, by as much as 6% for a soft centre in a narrow gap, and so a splitting of that size doesn't show a real distortion. A guest's move off its site may be false too. Orbitals are Kohn–Sham ones at the supercell's one k-point, which misses the band edges, and count from that functional's own valence-band top with no correction for the cell's charge, so they aren't transition levels. The nearest atoms needn't all be bonded.", "host_band_edges_on_r²SCAN+rVV10's_structure_with_the_mean_potentials_aligned": {"r²SCAN+rVV10": {"valence_band_top_eV": 0.0, "conduction_band_bottom_eV": 1.17}, "HSE06": {"valence_band_top_eV": -0.25, "conduction_band_bottom_eV": 1.32}}, "host_static_permittivity_in_r²SCAN_principal_values": [10.4, 10.4, 10.4], "r²SCAN+rVV10": {"moments_and_shares": "within VASP's atomic spheres", "by_charge": {"+3": {"no_atom_moved_in_this_functional": true, "nearest_atoms_Å": {"Te": [2.74, 2.75, 2.8, 2.8], "Cd": [3.39]}, "largest_move_of_a_host_atom_Å": 0.33, "the_cell's_moment_μB": 0, "highest_filled_orbital": {"eV": -0.15, "percent_on_the_guest": 0}, "lowest_empty_orbital": {"eV": 0.96, "percent_on_the_guest": 38}}, "+1": {"nearest_atoms_Å": {"Cd": [2.55, 3.43], "Te": [2.65, 2.67]}, "largest_move_of_a_host_atom_Å": 1.16, "the_cell's_moment_μB": 0, "highest_filled_orbital": {"eV": 0.19, "percent_on_the_guest": 31}, "lowest_empty_orbital": {"eV": 1.57, "percent_on_the_guest": 33}}, "0": {"nearest_atoms_Å": {"Cd": [2.56, 2.82, 2.84], "Te": [2.63]}, "largest_move_of_a_host_atom_Å": 1.39, "the_cell's_moment_μB": 1, "moment_on_the_guest_μB": 0.22, "highest_filled_orbital": {"eV": 0.34, "percent_on_the_guest": 26}, "lowest_empty_orbital": {"eV": 0.94, "percent_on_the_guest": 33}}, "-1": {"nearest_atoms_Å": {"Cd": [2.52, 2.67, 2.68], "Te": [2.79, 3.1]}, "largest_move_of_a_host_atom_Å": 1.54, "the_cell's_moment_μB": 0, "highest_filled_orbital": {"eV": 0.77, "percent_on_the_guest": 24}, "lowest_empty_orbital": {"eV": 2.17, "percent_on_the_guest": 0}}}}, "HSE06": {"moments_and_shares": "Hirshfeld's and Voronoi's, in our DFT code", "by_charge": {"+3": {"nearest_atoms_Å": {"Te": [2.71, 2.72, 2.78, 2.78]}, "largest_move_of_a_host_atom_Å": 0.31, "the_cell's_moment_μB": 0, "highest_filled_orbital": {"eV": -0.18, "percent_on_the_guest": 0}, "lowest_empty_orbital": {"eV": 1.45, "percent_on_the_guest": 30}}, "+1": {"nearest_atoms_Å": {"Cd": [2.55, 3.44], "Te": [2.63, 2.66]}, "largest_move_of_a_host_atom_Å": 1.17, "the_cell's_moment_μB": 0, "highest_filled_orbital": {"eV": 0.17, "percent_on_the_guest": 30}, "lowest_empty_orbital": {"eV": 2.09, "percent_on_the_guest": 29}}, "0": {"nearest_atoms_Å": {"Cd": [2.56, 2.83, 2.85], "Te": [2.61]}, "largest_move_of_a_host_atom_Å": 1.41, "the_cell's_moment_μB": 1, "moment_on_the_guest_μB": 0.4, "highest_filled_orbital": {"eV": 0.36, "percent_on_the_guest": 27}, "lowest_empty_orbital": {"eV": 1.41, "percent_on_the_guest": 34}}, "-1": {"nearest_atoms_Å": {"Cd": [2.52, 2.67, 2.67], "Te": [2.75]}, "largest_move_of_a_host_atom_Å": 1.56, "the_cell's_moment_μB": 0, "highest_filled_orbital": {"eV": 0.82, "percent_on_the_guest": 24}, "lowest_empty_orbital": {"eV": 2.62, "percent_on_the_guest": 1}}}}, "DD-RSH-CAM": {"moments_and_shares": "Hirshfeld's and Voronoi's, in our DFT code", "by_charge": {"+3": {"nearest_atoms_Å": {"Te": [2.71, 2.71, 2.78, 2.78]}, "largest_move_of_a_host_atom_Å": 0.29, "the_cell's_moment_μB": 0, "highest_filled_orbital": {"eV": -0.2, "percent_on_the_guest": 0}, "lowest_empty_orbital": {"eV": 1.74, "percent_on_the_guest": 30}}, "+1": {"nearest_atoms_Å": {"Cd": [2.56, 3.43], "Te": [2.62, 2.65]}, "largest_move_of_a_host_atom_Å": 1.17, "the_cell's_moment_μB": 0, "highest_filled_orbital": {"eV": 0.21, "percent_on_the_guest": 30}, "lowest_empty_orbital": {"eV": 2.42, "percent_on_the_guest": 29}}, "0": {"nearest_atoms_Å": {"Cd": [2.57, 2.84, 2.86], "Te": [2.6]}, "largest_move_of_a_host_atom_Å": 1.41, "the_cell's_moment_μB": 1, "moment_on_the_guest_μB": 0.41, "highest_filled_orbital": {"eV": 0.43, "percent_on_the_guest": 28}, "lowest_empty_orbital": {"eV": 1.71, "percent_on_the_guest": 34}}, "-1": {"nearest_atoms_Å": {"Cd": [2.53, 2.67, 2.68], "Te": [2.74, 3.15]}, "largest_move_of_a_host_atom_Å": 1.56, "the_cell's_moment_μB": 0, "highest_filled_orbital": {"eV": 0.86, "percent_on_the_guest": 25}, "lowest_empty_orbital": {"eV": 3.0, "percent_on_the_guest": 1}}}}}, "structure": {"host": {"relaxed_in": "r²SCAN+rVV10", "relaxed_by": "our DFT code", "cell": {"a": 6.517}, "sites": [["Cd", "4a", 0, 0, 0], ["Te", "4c", 0.25, 0.25, 0.25]], "starting_structure": "a measured one from the Crystallography Open Database"}, "defect_in_r²SCAN+rVV10": {"supercell_vectors_Å": [[9.775, 0.0, -9.775], [0.0, 9.775, -9.775], [9.775, 9.775, 0.0]], "the_16_nearest_atoms_from_the_guest_by_charge_Å": {"+3": [["Te", -1.56, -1.63, -1.56], ["Te", 1.58, -1.62, 1.56], ["Te", -1.65, 1.56, 1.63], ["Te", 1.62, 1.58, -1.65], ["Cd", -0.02, 3.39, 0.0], ["Cd", -0.02, -0.02, 3.45], ["Cd", 3.46, 0.0, -0.04], ["Cd", 0.01, -0.02, -3.47], ["Cd", -3.48, -0.02, 0.01], ["Cd", 0.01, -3.5, 0.01], ["Te", 1.65, 4.85, 1.66], ["Te", -1.68, 4.85, -1.66], ["Te", 4.9, 1.62, 1.66], ["Te", 1.65, 1.62, 4.91], ["Te", -1.68, 1.62, -4.92], ["Te", -4.92, 1.63, -1.68]], "+1": [["Cd", 2.31, 0.8, 0.72], ["Te", -0.84, -0.67, 2.42], ["Te", -0.62, 2.48, -0.79], ["Cd", -2.35, -2.4, 0.72], ["Cd", 1.17, -2.18, -2.41], ["Cd", -2.25, 0.93, -2.54], ["Te", 3.39, -0.91, -1.19], ["Te", -0.47, -3.85, -0.82], ["Te", -3.87, -0.7, -0.9], ["Te", -0.46, -0.63, -4.09], ["Cd", 1.1, -2.22, 3.92], ["Te", 2.96, 2.7, 2.51], ["Cd", -2.22, 1.21, 4.06], ["Cd", -2.14, 4.19, 0.94], ["Cd", 1.19, 4.11, -2.44], ["Te", 2.77, -3.83, 2.32]], "0": [["Cd", 0.61, 2.4, -0.64], ["Te", -1.87, 0.16, 1.85], ["Cd", 0.8, -1.16, 2.45], ["Cd", -2.48, -1.15, -0.79], ["Te", 2.29, 0.5, -2.29], ["Te", -0.9, -2.83, -2.42], ["Te", 2.42, -2.85, 0.88], ["Cd", 0.75, -1.12, -3.97], ["Cd", 3.98, -1.13, -0.75], ["Cd", 0.73, -4.41, -0.73], ["Te", 2.35, 3.84, 0.95], ["Te", -0.97, 3.86, -2.37], ["Cd", -2.77, 2.6, 2.75], ["Te", 2.33, 0.51, 4.12], ["Te", -4.13, 0.52, -2.34], ["Te", -0.84, -2.78, 4.16]], "-1": [["Cd", 0.47, 2.43, -0.45], ["Cd", 0.82, -1.01, 2.33], ["Cd", -2.35, -1.02, -0.79], ["Te", -1.97, 0.07, 1.98], ["Te", 2.18, 0.39, -2.18], ["Te", -0.94, -2.96, -2.39], ["Te", 2.4, -2.96, 0.94], ["Cd", 0.72, -1.26, -3.91], ["Cd", 3.93, -1.25, -0.72], ["Cd", 0.72, -4.48, -0.71], ["Te", -0.99, 3.82, -2.35], ["Te", 2.37, 3.82, 1.0], ["Cd", -2.75, 2.52, 2.74], ["Te", -4.16, 0.45, -2.35], ["Te", 2.36, 0.45, 4.17], ["Te", -0.77, -2.81, 4.12]]}}}, "notes": {"on all the methods": ["Charges from +3 to −3 were calculated, in a supercell of 54 atoms whose images lie 13.8 Å apart. There, at one mean-value k-point, away from Γ, VASP relaxed 173 defect structures with PBEsol, and then, with r²SCAN+rVV10, the best at each charge that the defect held. A relaxation stops, often at its first step in the second functional, once it is predicted to gain under 4 meV more in the first or 8 meV in the second (16 after its first step), and that gain is counted. One that runs out of steps may have up to 50 meV left. The size correction (after Kumagai and Oba) uses a static permittivity of 10.4. Of the structures in PBEsol, 120 began from random places, at charges of +3, +2, +1, 0 and −1. An earlier best structure at each such charge was also relaxed further in PBEsol, towards a tolerance of 0.2 meV. Where PBEsol left other forms near the best there, the lowest few were relaxed in r²SCAN+rVV10 too. Last, eleven in PBEsol began from the best structure of a nearby charge. That stage, with its finds carried to nearby charges, lowered the first supercell's own state by 0.08 eV at +1. Since the first supercell's size can decide between close structures, three more of them, at charges of +3 and +2, were relaxed in r²SCAN+rVV10 in a larger one too. No clearly lower state came of that.", "Only its likeliest places and some random ones were calculated, so a lower one may have been missed.", "A guest that takes a host atom's site, and leaves that atom between the others, can count as this defect too, but the search often misses such forms. The values aren't compared with those of the two as separate defects, which may cost less.", "Only the nearest neighbours are listed, so longer bonds may be left out.", "Every value leaves out spin–orbit coupling, which in r²SCAN+rVV10 narrows the host's gap by 0.26 eV (22%).", "The host was relaxed with its symmetry kept. On a coarser k-mesh that both codes took, VASP's gap with the supercell's PAW files differs from our DFT code's in HSE06 by −0.092 eV (−5.8%), and in DD-RSH-CAM by −0.060 eV (−3.1%). The conduction-band bottom is set by our DFT code's gap, so depths below it from VASP's cells would change by as much against VASP's own.", "DD-RSH-CAM's share of exact exchange comes from the electronic permittivity in r²SCAN, and wasn't made self-consistent. Fitted to the screening in the random-phase approximation on r²SCAN's bands, its inverse range is 1.14 Å⁻¹.", "The search can still miss a lower structure. In 91 settled defects of a random sample, twelve further random starting structures at each charge that they held lowered the least energy at some Fermi level by over 0.1 eV in 11, in r²SCAN's first supercell. The median of those falls was 0.4 eV (17% of the gap), and the largest 1.9 eV. Counting unstable charges too, 27 of 424 states fell by over 0.1 eV. This record's search had one more round than was tested there, and how often that still misses a structure wasn't measured.", "At a charge of +1, the search's last stage replaced its earlier state, for a gain of under 0.5 eV. That earlier state could still be the lower in a larger supercell or a hybrid.", "To scale any error here, 0.1 eV is 6.3% of this crystal's gap in HSE06. The tests and other runs of ours that the methods' notes cite mostly used earlier builds of the programs."], "on r²SCAN+rVV10": ["Aligned by the mean electrostatic potential, HSE06's valence-band top lies 0.25 eV below r²SCAN+rVV10's, and its conduction-band bottom 0.15 eV above r²SCAN+rVV10's, whose gap is 1.17 eV with the supercell's settings. Unless it is said below, a deep level stays put while those edges move, so its depth changes by that edge's shift.", "With r²SCAN+rVV10, VASP also relaxed the states that are stable or nearly so in a larger supercell, of 128 atoms whose images lie 18.4 Å apart, and corrected them likewise. That changed their energies by −0.01 eV at +3, +0.16 eV at +2, +0.04 eV at +1, +0.19 eV at 0, +0.05 eV at 0 with the electron trapped, +0.05 eV at 0 with the electron trapped in another way and +0.18 eV at −1. In that cell they and the perfect crystal were last relaxed with four k-points in place of one, which by itself changed their energies by up to 0.10 eV, except that a state with a trapped or a widely spread carrier kept one, and takes that change from a state without it. The results include those changes, while the structures and the relaxation that follows a capture are the first cell's. Any other charge takes the change of the nearest one that was repeated without a trapped carrier. Counting from the valence-band top, the first cell alone gave (+2/+1) at 0.24 eV; (+1/0) at 0.84 eV; (0/−1) at 1.23 eV. A still larger cell might move (+1/0) by up to as much again, either way.", "The level (+3/+1) takes more than one electron at once, but there the charge +2 lies 0.01 eV higher, so near that a negative U isn't shown.", "At a charge of −1, it has 3 Cd at 2.52 to 2.68 Å and 1 Te at 2.79 Å, and one Te atom has moved 1.5 Å away from it. At a charge of 0, with one unpaired electron and 73% of the atoms' spin on one As and one Te, it has 3 Cd at 2.56 to 2.84 Å and 1 Te at 2.63 Å, and one Te atom has moved 1.4 Å away from it. At a charge of +1, it has 1 Cd at 2.55 Å and 2 Te at 2.66 Å, and one Cd atom has moved 1.2 Å away from it. At a charge of +3, it has 4 Te at 2.74 to 2.80 Å.", "At a charge of 0 the defect can capture a hole from the valence-band top, which frees 1.00 eV. The atoms then rearrange, by 27.3 amu^½ Å in mass-weighted distance. An atom moves by 1.5 Å or more, even to the nearest copy of the final structure. Any error in HSE06's gap passes into these energies. With the atoms held, the captured hole's level lies near its band as the supercell's own run has that, which needn't be at the edge from which these energies count. So it may be mixed with that band's states, which would weaken the forces, and the relaxation energy, the phonons' energy, the Huang–Rhys factor, the barrier and any emission aren't settled. One pair of parabolas doesn't describe so long a move, so the phonons' energy, the Huang–Rhys factor and the barrier can't be trusted. In our tests of an earlier version of this method in GaN, emission peaks were 0.15 to 0.9 eV too low, or 4 to 26% of its gap.", "At a charge of −3 at least one starting structure didn't settle, or moved atoms too far out for this cell, and is left out. That near the valence-band top, and at so high a charge, (+3/+1) may not lie in the gap at all, given the error of the correction for the cell's size. The search stops at a charge of +3, though the defect may have more electrons to lose. So a level may be missing, and the formation energy too high where the Fermi level is low. No sure result came of the search for a distortion that traps an electron at a charge of +1, so a lower state at a charge of 0 may have been missed.", "These further numbers aren't settled. At a charge of 0 the search for a trapped electron found one that is bound by 0.50 eV, but its level reached the gap's other edge, where this method can't follow it. The distortion that traps the electron costs 0.66 eV, so that its light would peak at 0.41 eV.", "These numbers aren't settled, and are only for information. With the Fermi level at the valence-band top, the formation energy came out at 9.88 eV at a charge of −3.", "With the Fermi level at the valence-band top, the formation energy is 7.21 eV at a charge of −2. By these runs that charge is never stable, and in a larger cell the defect may not keep it.", "The level (+3/+1) lies inside r²SCAN's own valence band, and would leave the gap if it moved with that edge to HSE06's. The charge 0 is stable by only 0.11 eV, which is within this method's error, so it may not be stable at all.", "The chemical potentials rest on energies at 0 K in r²SCAN+rVV10, by our DFT code, of the elements, the host and any competing phases, each relaxed within its symmetry and searched for lower magnetic states in small cells. Those phases were picked from lists of known and predicted crystals by earlier calculations and learned potentials' estimates, so one may have been missed. Unmeasured cells that seem to be only the host with a little of the guest weren't counted."], "on HSE06": ["Our DFT code then relaxed the perfect cell and eight of the defect's structures in HSE06, on the same lattice but without dispersion forces. The perfect cell's atoms hardly moved. The valence-band top is the perfect cell's highest level, moved by HSE06's step from its k-point to the true top, and the gap of 1.6 eV is HSE06's by our DFT code.", "At each structure's end our DFT code searched for a lower electronic state, with the net spin free. The atoms were held in that search, so it can miss a state that is lower only once they have moved. For the states that count it found none more than 0.03 eV lower.", "With r²SCAN+rVV10, VASP also relaxed the states that are stable or nearly so in a larger supercell, of 128 atoms whose images lie 18.4 Å apart, and corrected them likewise. That changed their energies by −0.01 eV at +3, +0.16 eV at +2, +0.04 eV at +1, +0.19 eV at 0 and +0.18 eV at −1. In that cell they and the perfect crystal were last relaxed with four k-points in place of one, which by itself changed their energies by up to 0.10 eV, except that a state with a trapped or a widely spread carrier kept one, and takes that change from a state without it. HSE06 wasn't run in that cell, and its energies at those charges are given the same changes. A still larger cell might move a level by up to as much again, either way. Any other charge takes the change of the nearest one that was repeated without a trapped carrier. Where its own electron is spread and not trapped, that state takes the change of the one without it.", "As the Fermi level rises through the gap, the defect's charge goes from +3 to +1, then 0, then −1. (+3/+1) lies 0.15 eV above the valence-band top and 1.42 eV below the conduction-band bottom. It takes more than one electron at once, but there the charge +2 lies 0.05 eV higher, so near that a negative U isn't shown. (+1/0) lies 1.05 eV above the valence-band top and 0.53 eV below the conduction-band bottom. (0/−1) lies 1.23 eV above the valence-band top and 0.34 eV below the conduction-band bottom.", "Counting from the valence-band top, the study from r²SCAN+rVV10's energies, in the same gap, has (+3/+1) at 0.14 eV; (+1/0) at 1.00 eV; (0/−1) at 1.22 eV.", "At a charge of −1, it has 3 Cd at 2.52 to 2.67 Å and 1 Te at 2.75 Å, and one Te atom has moved 1.6 Å away from it. At a charge of 0, with one unpaired electron and 69% of the atoms' spin on one As and one Te, it has 3 Cd at 2.56 to 2.85 Å and 1 Te at 2.61 Å, and one Te atom has moved 1.4 Å away from it. At a charge of +1, it has 1 Cd at 2.55 Å and 2 Te at 2.63 to 2.66 Å, and one Cd atom has moved 1.2 Å away from it. At a charge of +3, it has 4 Te at 2.71 to 2.78 Å.", "The defect's own relaxation in HSE06 gained 0.01 eV at +3, 0.01 eV at +2, 0.01 eV at +1, 0.01 eV at 0, 0.03 eV at −1, 0.01 eV at −2 and 0.01 eV at −3.", "At a charge of 0 the defect can capture a hole from the valence-band top, which frees 1.05 eV. The atoms then rearrange, by 27.2 amu^½ Å in mass-weighted distance, and give 0.76 eV to phonons, so the emission peaks at 0.28 eV. Of that relaxation, 0.08 eV is the correction for the cell's size, mostly for the ions' polarisation beyond it. The motion and its forces are only those within the cell. An atom moves by 1.5 Å or more, even to the nearest copy of the final structure. Any error in HSE06's gap passes into these energies. One pair of parabolas doesn't describe so long a move, so the phonons' energy, the Huang–Rhys factor and the barrier can't be trusted. By these energies so much of what the capture frees goes to phonons that it would hardly give light, so its peak and width are only for information. This hybrid's light, as it's calculated here, wasn't checked against measurement.", "At a charge of −3 at least one starting structure didn't settle, or moved atoms too far out for this cell, and is left out. That near the valence-band top, and at so high a charge, (+3/+1) may not lie in the gap at all, given the error of the correction for the cell's size. The search stops at a charge of +3, though the defect may have more electrons to lose. So a level may be missing where the Fermi level is low. No sure result came of the search for a distortion that traps an electron at a charge of +1, so a lower state at a charge of 0 may have been missed.", "The charge 0 is stable by only 0.09 eV, which is within this method's error, so it may not be stable at all."], "on DD-RSH-CAM": ["Our DFT code then relaxed the perfect cell and eight of the defect's structures in DD-RSH-CAM, on the same lattice but without dispersion forces. The perfect cell's atoms hardly moved. The valence-band top is the perfect cell's highest level, moved by DD-RSH-CAM's step from its k-point to the true top, and the gap of 2.0 eV is DD-RSH-CAM's by our DFT code. DD-RSH-CAM's share of exact exchange falls from 100% at short range to 13% at long range, which is the inverse of the crystal's electronic permittivity, and is half way between at 0.4 Å.", "At each structure's end our DFT code searched for a lower electronic state, with the net spin free. The atoms were held in that search, so it can miss a state that is lower only once they have moved. For the states that count it found none more than 0.03 eV lower.", "With r²SCAN+rVV10, VASP also relaxed the states that are stable or nearly so in a larger supercell, of 128 atoms whose images lie 18.4 Å apart, and corrected them likewise. That changed their energies by −0.01 eV at +3, +0.16 eV at +2, +0.04 eV at +1, +0.19 eV at 0 and +0.18 eV at −1. In that cell they and the perfect crystal were last relaxed with four k-points in place of one, which by itself changed their energies by up to 0.10 eV, except that a state with a trapped or a widely spread carrier kept one, and takes that change from a state without it. DD-RSH-CAM wasn't run in that cell, and its energies at those charges are given the same changes. A still larger cell might move a level by up to as much again, either way. Any other charge takes the change of the nearest one that was repeated without a trapped carrier. Where its own electron is spread and not trapped, that state takes the change of the one without it.", "As the Fermi level rises through the gap, the defect's charge goes from +3 to +1, then 0, then −1. (+3/+1) lies 0.32 eV above the valence-band top and 1.65 eV below the conduction-band bottom. It takes more than one electron at once, but there the charge +2 lies 0.03 eV higher, so near that a negative U isn't shown. (+1/0) lies 1.24 eV above the valence-band top and 0.73 eV below the conduction-band bottom. (0/−1) lies 1.40 eV above the valence-band top and 0.56 eV below the conduction-band bottom.", "Counting from the valence-band top, the study from r²SCAN+rVV10's energies, in HSE06's gap of 1.6 eV, has (+3/+1) at 0.14 eV; (+1/0) at 1.00 eV; (0/−1) at 1.22 eV. That puts (+3/+1) 1.44 eV, (+1/0) 0.58 eV and (0/−1) 0.35 eV below HSE06's conduction-band bottom.", "At a charge of −1, it has 3 Cd at 2.53 to 2.68 Å and 1 Te at 2.74 Å, and one Te atom has moved 1.6 Å away from it. At a charge of 0, with one unpaired electron and 70% of the atoms' spin on one As and one Te, it has 3 Cd at 2.57 to 2.86 Å and 1 Te at 2.60 Å, and one Te atom has moved 1.4 Å away from it. At a charge of +1, it has 1 Cd at 2.56 Å and 2 Te at 2.62 to 2.65 Å, and one Cd atom has moved 1.2 Å away from it. At a charge of +3, it has 4 Te at 2.71 to 2.78 Å.", "The defect's own relaxation in DD-RSH-CAM gained 0.02 eV at +3, 0.01 eV at +2, 0.01 eV at +1, 0.02 eV at 0, 0.03 eV at −1, 0.01 eV at −2 and 0.00 eV at −3.", "At a charge of 0 the defect can capture a hole from the valence-band top, which frees 1.24 eV. The atoms then rearrange, by 27.4 amu^½ Å in mass-weighted distance, and give 0.82 eV to phonons, so the emission peaks at 0.42 eV. Of that relaxation, 0.08 eV is the correction for the cell's size, mostly for the ions' polarisation beyond it. The motion and its forces are only those within the cell. An atom moves by 1.5 Å or more, even to the nearest copy of the final structure. Any error in DD-RSH-CAM's gap passes into these energies. One pair of parabolas doesn't describe so long a move, so the phonons' energy, the Huang–Rhys factor and the barrier can't be trusted. By these energies so much of what the capture frees goes to phonons that it would hardly give light, so its peak and width are only for information. This hybrid's light, as it's calculated here, wasn't checked against measurement.", "At a charge of −3 at least one starting structure didn't settle, or moved atoms too far out for this cell, and is left out. The search stops at a charge of +3, though the defect may have more electrons to lose. So a level may be missing where the Fermi level is low. No sure result came of the search for a distortion that traps an electron at a charge of +1, so a lower state at a charge of 0 may have been missed.", "The charge 0 is stable by only 0.08 eV, which is within this method's error, so it may not be stable at all."]}, "run_times": ["HSE06 single point, with a search for lower states, in our DFT code, 2 runs (54 to 55 atoms): 242 to 442 s each on 8 vCPUs (AMD EPYC).", "HSE06 relaxation, with a search for lower states, in our DFT code, 10 runs (54 to 55 atoms): 151 to 2,523 s each on 8 vCPUs (AMD EPYC, Intel Xeon).", "HSE06 band edges of the host in our DFT code (2 atoms): 4 s on 16 vCPUs (AMD EPYC).", "DD-RSH-CAM single point, with a search for lower states, in our DFT code, 2 runs (54 to 55 atoms): 325 to 529 s each on 8 vCPUs (AMD EPYC).", "DD-RSH-CAM relaxation, with a search for lower states, in our DFT code, 10 runs (54 to 55 atoms): 184 to 3,876 s each on 8 vCPUs (AMD EPYC, Intel Xeon).", "DD-RSH-CAM band edges of the host in our DFT code (2 atoms): 7 s on 16 vCPUs (AMD EPYC).", "HSE06 single point of a reference in our DFT code (2 atoms): 28 s on 8 vCPUs (AMD EPYC).", "r²SCAN+rVV10 single point, with a search for lower states, in our DFT code, 5 runs (54 to 55 atoms): 55 to 357 s each on 8 vCPUs (AMD EPYC, Intel Xeon).", "r²SCAN+rVV10 single point of a reference in our DFT code (2 atoms): 8 s on 8 vCPUs (Intel Xeon).", "G₀W₀ of the host in our DFT code (2 atoms): 11 s on 16 vCPUs (AMD EPYC).", "G₀W₀ of a doped supercell in our DFT code, 3 runs (55 atoms): 125 to 436 s each on 16 vCPUs (AMD EPYC)."]}